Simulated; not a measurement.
{"material": "amorphous SiO₂/largely crystalline HfO₂ with an oxide layer of 50% Mg and 50% Po, at 10.9×10¹⁴ cations/cm²", "family": "thinner and thicker dipole layers between amorphous silica and largely crystalline hafnia", "design": {"dopant": "Mg", "codopant": "Po", "share": 50, "cations": 12}, "added_cations_1e14_per_cm2": {"Mg": 5.44, "Po": 5.44}, "method": "Learned potentials made this structure. NEP89 quenched the two films, and PET-MAD relaxed them, and then, with every mass set to 25 u, melted the middle of the stack at 5000 K, held it at 3200 K for 4.5 ps, cooled it to 1400 K in 9 ps and then to 100 K, and relaxed it. r²SCAN at 500 eV (PAW, Γ point, dipole correction) then relaxed it for up to 12 steps, towards 0.12 eV/Å. Atoms tagged 0 stayed where the potentials put them, and those tagged 2 moved as one body. The undoped stacks' and crystalline oxides' values were calculated beforehand in the DFT code, with the same PAW files. A threshold shift is the vacuum step of a blank, which is the same stack with a layer of HfO₂, less this stack's. The blank's layer has as many cations as this one. What HSE06 adds to the blank is taken from a blank with eight. No cell was tested for whether bonds still join the silica to the hafnia.", "check_against_measurements": "At this dose the method failed its check. With La, Al and Y, mean shifts from the blank were 0.37 V off, where predicting no shift gives 0.29, though the three came out in the measured order. From the stack with no layer, which wasn't the check's zero, they were 0.20 V off. The measured values were interpolated or scaled from other doses, and the other elements and quantities are unchecked at this one. Measured with Mg alone, in other stacks: −0.2 V (Ritzenthaler et al., ICICDT 2015) and −0.5 V (Sato et al., VLSI Symposium 2008), both at unknown doses. No measured shift was compared for Po.", "limits": "There is no silicon channel, gate metal or fixed charge, and the layer was put at the interface by hand. The potentials have no explicit long-range electrostatics. PET-MAD's energies favour large dipoles more than r²SCAN's do, so it probably exaggerates differences between layers. The slab's free faces can set its gap. The melt's height is fixed by an assumed volume for each oxide, which the added thickness mostly repeats.", "note": "This is one small glass. Its step scatters from glass to glass by 0.6 to 1.2 V, depending on the layer, so only the mean of many is a prediction. A state's shares are as the DFT code divides it among the atoms, and another division would give other shares.", "zero_of_the_shifts": "The blank only adds HfO₂ to HfO₂, which should shift nothing, yet its vacuum step lies 0.41 ± 0.05 V from that of the stack with no layer, for an unknown cause. So the zero of these shifts is unsure by about that much, and those from the blank were mostly more negative than the measured ones.", "threshold_shift_of_all_cells_V": {"mean": -0.661, "standard_error": 0.072, "cells": 127, "mean_from_the_stack_with_no_layer": -0.252}, "r2SCAN": {"vacuum_step_hafnia_less_silica_eV": -1.989, "slab_gap_eV": 3.093, "highest_filled_state_shares": {"O": 0.95, "Si": 0.04, "Hf": 0.0, "Po": 0.0, "Mg": 0.01}, "lowest_empty_state_shares": {"O": 0.5, "Si": 0.02, "Hf": 0.03, "Po": 0.44, "Mg": 0.01}, "threshold_shift_V": 0.006, "largest_force_left_eV_per_angstrom": 0.669, "dopants": {"Mg": {"effective_coordination_number": 4.12, "oxygen_bond_angstrom": 2.0, "share_of_its_oxygens_on_Si": 0.46, "share_of_its_oxygens_on_Hf": 0.5}, "Po": {"effective_coordination_number": 3.7, "oxygen_bond_angstrom": 2.085, "share_of_its_oxygens_on_Si": 0.45, "share_of_its_oxygens_on_Hf": 0.4}}, "Si_O_Si_bridges": 39, "oxygens_on_one_Si": 18, "O_O_bonds": 0}, "structure_from_the_learned_potentials": {"cell_angstrom": [10.5, 10.5, 30.0], "elements": "O O O O Si O Si O O O O O Si O O Si Si Si O Si Si O O O Si O Si O O Si O O O Si O O O O O Si Si O O Si O O O O O Si Si O O O O O O Si Si O Si O O O Si Si O O Si O O Si O O Hf Hf O O O O O O O O O Hf Hf O Hf O Hf Hf Hf Hf O O Hf O Hf O O O O O O O O Hf Hf O Hf Hf Hf O O O Hf O O O O O O Hf O Hf O O O O O O Hf Hf O O O Hf O O O O Hf Hf O O O O Po O Po O O Mg O Po O Mg Po Mg Mg Po O O O O Mg Mg O O O O Po O", "tags": "101100001101111010111001000011101101111100010001011101000000111001010010112112121122211212111222212212111212222211222221211211111212212111122212111111111111111111111111111111", "positions_angstrom": [[2.488, 5.67, 10.404], [8.443, 6.073, 7.84], [9.884, 6.307, 14.851], [8.651, 3.005, 12.129], [9.724, 2.888, 8.322], [2.887, 0.908, 8.026], [4.263, 3.494, 6.994], [10.034, 6.24, 5.83], [0.717, 9.432, 10.107], [10.174, 8.839, 12.688], [4.219, 4.968, 6.327], [6.468, 7.262, 15.305], [3.643, 1.736, 9.255], [7.882, 5.729, 10.346], [10.331, 6.492, 10.199], [7.697, 0.242, 5.851], [2.23, 0.707, 13.71], [8.454, 5.959, 6.207], [6.945, 9.871, 9.919], [6.485, 5.695, 11.203], [5.593, 6.928, 13.89], [3.634, 6.554, 8.189], [2.22, 6.694, 6.024], [9.836, 0.634, 11.809], [1.938, 1.7, 6.94], [7.77, 4.581, 5.617], [6.352, 8.117, 6.111], [4.83, 7.526, 5.967], [6.483, 6.75, 12.483], [7.02, 2.868, 12.307], [6.311, 4.187, 11.751], [3.028, 2.708, 6.238], [8.916, 8.706, 8.922], [9.142, 5.713, 9.309], [8.655, 2.882, 7.134], [9.242, 1.977, 9.58], [9.144, 1.449, 14.318], [6.761, 1.608, 11.351], [2.926, 2.039, 10.622], [9.678, 2.115, 11.135], [7.491, 9.409, 8.494], [9.236, 10.458, 5.408], [0.541, 7.594, 7.925], [0.884, 9.261, 11.696], [6.641, 9.567, 5.379], [3.904, 3.24, 8.586], [10.012, 4.357, 8.956], [3.782, 8.082, 10.34], [6.643, 8.289, 7.694], [3.827, 6.631, 9.785], [9.562, 5.218, 15.995], [2.057, 10.21, 12.355], [7.672, 0.173, 7.486], [0.967, 5.392, 12.493], [0.144, 10.117, 7.693], [0.609, 8.67, 5.524], [5.844, 3.1, 6.823], [0.024, 8.908, 8.773], [0.727, 7.261, 6.325], [7.322, 1.73, 5.299], [1.142, 6.318, 11.166], [2.244, 5.284, 15.131], [5.208, 5.884, 10.228], [1.306, 0.767, 5.768], [0.179, 10.134, 6.062], [5.911, 0.356, 10.707], [0.671, 2.4, 7.74], [9.274, 3.836, 15.136], [3.73, 6.478, 6.591], [7.495, 7.1, 5.565], [5.287, 10.118, 11.93], [7.357, 3.101, 6.206], [9.96, 6.984, 19.081], [5.364, 1.713, 21.094], [7.344, 6.954, 24.273], [6.029, 3.501, 20.425], [5.17, 7.389, 18.718], [8.491, 1.705, 24.7], [4.616, 1.532, 16.562], [8.818, 3.456, 22.888], [7.301, 8.55, 20.594], [2.91, 9.469, 17.438], [3.241, 5.201, 24.698], [0.844, 3.452, 22.695], [0.804, 8.704, 24.653], [3.525, 1.926, 18.328], [6.443, 6.365, 17.289], [8.493, 8.703, 24.701], [9.162, 1.65, 19.234], [6.092, 3.457, 22.688], [3.548, 8.654, 19.152], [5.998, 10.371, 20.523], [1.005, 7.009, 20.51], [7.344, 3.454, 24.274], [3.247, 8.708, 24.697], [6.051, 8.706, 24.642], [4.683, 8.707, 23.167], [2.611, 3.706, 17.556], [9.935, 8.705, 23.178], [3.246, 1.705, 24.697], [9.91, 5.233, 21.006], [3.563, 3.454, 22.88], [5.104, 5.21, 21.052], [7.93, 3.286, 19.74], [1.698, 1.272, 17.252], [3.567, 6.955, 22.888], [6.729, 10.499, 15.31], [4.683, 1.706, 23.167], [7.346, 10.453, 24.274], [0.802, 1.706, 24.655], [9.934, 1.706, 23.18], [2.096, 3.453, 24.278], [2.265, 5.742, 17.234], [10.057, 8.632, 21.062], [8.816, 6.958, 22.882], [6.046, 5.205, 24.645], [2.096, 6.954, 24.278], [6.093, 6.953, 22.686], [0.845, 6.957, 22.694], [10.23, 1.684, 21.009], [3.566, 10.457, 22.881], [9.326, 1.991, 17.242], [1.972, 5.21, 20.648], [2.101, 10.454, 24.279], [4.543, 0.035, 19.141], [6.012, 6.975, 20.542], [1.431, 2.042, 13.877], [6.382, 4.41, 16.334], [7.641, 0.335, 19.467], [0.799, 5.209, 24.646], [7.155, 5.771, 19.323], [8.489, 5.207, 24.697], [4.68, 5.204, 23.169], [9.12, 5.061, 19.17], [6.05, 1.707, 24.641], [4.784, 8.65, 20.999], [2.34, 6.966, 18.807], [1.208, 3.422, 20.658], [2.067, 8.827, 20.459], [8.819, 10.454, 22.888], [0.845, 10.454, 22.698], [6.094, 10.454, 22.688], [8.843, 8.757, 19.336], [9.93, 5.208, 23.173], [4.334, 5.81, 16.806], [3.856, 0.934, 13.902], [2.395, 1.985, 20.026], [10.46, 3.433, 19.056], [8.665, 10.127, 13.328], [6.617, 2.721, 13.876], [1.299, 6.89, 14.308], [8.419, 5.551, 17.098], [7.679, 8.114, 17.716], [0.706, 2.953, 17.194], [9.288, 9.352, 15.098], [1.047, 9.883, 16.722], [1.632, 7.77, 11.748], [10.386, 3.139, 13.452], [7.814, 2.274, 15.647], [2.167, 3.666, 11.096], [7.664, 8.803, 15.926], [4.654, 10.346, 15.45], [0.303, 4.938, 17.022], [1.951, 10.036, 14.874], [1.471, 7.494, 16.303], [5.019, 0.93, 9.483], [0.817, 10.358, 20.72], [3.894, 8.901, 12.029], [4.995, 3.152, 18.847], [10.174, 10.282, 18.948], [4.438, 8.039, 13.741], [4.948, 5.429, 14.003], [4.538, 4.164, 15.518], [0.451, 2.996, 11.449]]}, "structure_after_r2SCAN": {"cell_angstrom": [10.5, 10.5, 30.0], "elements": "O O O O Si O Si O O O O O Si O O Si Si Si O Si Si O O O Si O Si O O Si O O O Si O O O O O Si Si O O Si O O O O O Si Si O O O O O O Si Si O Si O O O Si Si O O Si O O Si O O Hf Hf O O O O O O O O O Hf Hf O Hf O Hf Hf Hf Hf O O Hf O Hf O O O O O O O O Hf Hf O Hf Hf Hf O O O Hf O O O O O O Hf O Hf O O O O O O Hf Hf O O O Hf O O O O Hf Hf O O O O Po O Po O O Mg O Po O Mg Po Mg Mg Po O O O O Mg Mg O O O O Po O", "tags": "101100001101111010111001000011101101111100010001011101000000111001010010112112121122211212111222212212111212222211222221211211111212212111122212111111111111111111111111111111", "positions_angstrom": [[2.474, 5.601, 10.24], [8.443, 6.073, 7.84], [9.331, 5.292, 14.636], [8.468, 2.686, 12.234], [9.724, 2.888, 8.322], [2.887, 0.908, 8.026], [4.263, 3.494, 6.994], [10.034, 6.24, 5.83], [0.782, 9.273, 10.117], [9.793, 8.328, 12.314], [4.219, 4.968, 6.327], [6.089, 6.54, 15.257], [3.577, 1.759, 9.26], [7.867, 5.645, 10.344], [10.292, 6.509, 10.116], [7.697, 0.242, 5.851], [1.755, -0.055, 14.019], [8.454, 5.959, 6.207], [6.862, 9.779, 9.909], [6.447, 5.546, 11.137], [5.341, 6.507, 13.773], [3.634, 6.554, 8.189], [2.22, 6.694, 6.024], [9.207, 0.182, 11.614], [1.938, 1.7, 6.94], [7.77, 4.581, 5.617], [6.352, 8.117, 6.111], [4.83, 7.526, 5.967], [6.391, 6.535, 12.487], [6.823, 2.664, 12.272], [6.288, 4.065, 11.73], [3.028, 2.708, 6.238], [8.916, 8.743, 8.963], [9.112, 5.696, 9.286], [8.655, 2.882, 7.134], [9.218, 1.978, 9.586], [8.435, 0.6, 14.08], [6.596, 1.541, 11.176], [2.853, 2.09, 10.619], [9.396, 1.731, 11.174], [7.491, 9.409, 8.494], [9.236, 10.458, 5.408], [0.541, 7.594, 7.925], [0.666, 8.876, 11.665], [6.641, 9.567, 5.379], [3.904, 3.24, 8.586], [10.012, 4.357, 8.956], [3.75, 7.964, 10.456], [6.643, 8.289, 7.694], [3.801, 6.56, 9.775], [9.118, 4.271, 15.873], [1.567, 9.972, 12.455], [7.672, 0.173, 7.486], [0.852, 4.968, 12.063], [0.144, 10.117, 7.693], [0.609, 8.67, 5.524], [5.844, 3.1, 6.823], [0.024, 8.908, 8.773], [0.727, 7.261, 6.325], [7.322, 1.73, 5.299], [1.135, 6.142, 10.979], [1.777, 4.512, 14.783], [5.189, 5.788, 10.177], [1.306, 0.767, 5.768], [0.179, 10.134, 6.062], [5.787, 0.234, 10.662], [0.671, 2.4, 7.74], [8.86, 2.805, 15.191], [3.73, 6.478, 6.591], [7.495, 7.1, 5.565], [5.288, 9.991, 11.962], [7.357, 3.101, 6.206], [9.489, 5.929, 18.966], [4.871, 0.637, 20.912], [6.846, 5.866, 24.12], [5.556, 2.434, 20.305], [4.718, 6.364, 18.55], [7.993, 0.617, 24.547], [4.189, 0.636, 16.548], [8.32, 2.368, 22.734], [6.805, 7.473, 20.455], [2.354, 8.418, 17.346], [2.743, 4.113, 24.545], [0.346, 2.364, 22.542], [0.307, 7.616, 24.5], [3.01, 1.113, 18.166], [6.026, 5.492, 17.153], [7.995, 7.615, 24.548], [8.685, 0.603, 19.03], [5.594, 2.369, 22.535], [3.075, 7.601, 19.023], [5.514, 9.296, 20.365], [0.544, 5.934, 20.355], [6.846, 2.367, 24.121], [2.749, 7.62, 24.544], [5.553, 7.618, 24.489], [4.185, 7.619, 23.014], [2.117, 2.756, 17.352], [9.437, 7.617, 23.025], [2.748, 0.617, 24.544], [9.417, 4.107, 20.849], [3.065, 2.367, 22.727], [4.634, 4.139, 20.909], [7.43, 2.224, 19.52], [1.173, 0.249, 17.232], [3.069, 5.867, 22.734], [6.265, 9.674, 15.333], [4.185, 0.619, 23.014], [6.849, 9.365, 24.121], [0.304, 0.618, 24.502], [9.436, 0.618, 23.026], [1.598, 2.365, 24.124], [1.86, 4.78, 16.978], [9.579, 7.575, 20.925], [8.318, 5.87, 22.729], [5.548, 4.118, 24.492], [1.598, 5.867, 24.125], [5.595, 5.865, 22.533], [0.348, 5.87, 22.541], [9.724, 0.628, 20.821], [3.068, 9.37, 22.728], [8.708, 0.8, 17.002], [1.471, 4.143, 20.516], [1.603, 9.366, 24.126], [4.124, -1.079, 18.947], [5.514, 5.906, 20.405], [0.924, 1.196, 14.575], [5.962, 3.649, 16.062], [7.2, -0.731, 19.373], [0.301, 4.121, 24.493], [6.696, 4.78, 19.165], [7.991, 4.12, 24.544], [4.182, 4.116, 23.016], [8.618, 4.006, 19.027], [5.552, 0.62, 24.488], [4.28, 7.564, 20.848], [1.907, 5.873, 18.642], [0.642, 2.386, 20.479], [1.574, 7.758, 20.3], [8.321, 9.367, 22.735], [0.347, 9.366, 22.545], [5.596, 9.366, 22.535], [8.37, 7.713, 19.249], [9.432, 4.12, 23.02], [3.876, 4.974, 16.451], [3.412, -0.004, 14.068], [1.929, 1.029, 19.903], [9.946, 2.376, 18.78], [8.138, 9.331, 12.948], [6.181, 2.388, 13.753], [0.685, 6.081, 14.169], [8.004, 4.612, 16.992], [7.279, 7.189, 17.567], [0.245, 1.928, 16.793], [8.783, 8.474, 14.686], [0.531, 8.863, 16.686], [1.534, 7.482, 11.848], [9.909, 2.019, 13.652], [7.252, 1.364, 15.553], [1.659, 3.384, 11.242], [7.327, 8.016, 15.813], [4.246, 9.391, 15.587], [-0.076, 3.99, 16.783], [1.438, 9.053, 14.845], [0.88, 6.56, 16.185], [4.844, 0.791, 9.5], [0.318, 9.285, 20.582], [3.796, 8.856, 12.106], [4.497, 2.272, 18.735], [9.721, 9.217, 18.791], [4.348, 7.775, 13.711], [4.534, 5.081, 13.662], [4.289, 3.57, 14.955], [0.286, 2.193, 11.837]]}, "run_times": ["melt and quench of 2 cells with the learned potential PET-MAD, 64 runs (174 atoms): 2,159 to 5,844 s each on 4 vCPUs (AMD EPYC, Intel Xeon).", "r²SCAN relaxation, 128 runs (174 atoms): 508 to 2,954 s each on 16 vCPUs (AMD EPYC, Intel Xeon).", "HSE06 single point, 4 runs (174 atoms): 959 to 1,443 s each on 16 vCPUs (AMD EPYC)."]}